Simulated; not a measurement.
{"formula": "W2RuIr5", "space_group": "Amm2", "property": "relaxed structure and formation energy", "method": {"name": "r²SCAN", "program": "dft", "known_error": "On alloys and other crystals with few anions or none in our tests, it missed measured formation enthalpies by 0.05 eV per atom and volumes by 1.5% on average. Its competing phases and elements may have used any of our builds. Put on one zero, their energies agreed within 0.13 meV per atom in nine of ten, but about one magnetic run in fifty ended in another state."}, "notes": ["A learned potential took the relaxation's first steps, and DFT finished it. No distortion of lower symmetry was looked for, except any that an order of spins or orbitals brings, so the crystal may be unstable against one.", "The values with spin–orbit coupling rest on a further run, with no atom moved. All the others leave it out.", "The hull is built from a list of measured and predicted phases of these elements, in the same method. Most of those were relaxed by a learned potential and then loosely by DFT, which in a few left the potential's cell as it was.", "In our tests the cohesive energies of 22 transition metals missed by 0.4 eV per atom on average, and a compound carries its elements' errors in proportion.", "The states at the Fermi level are averaged over about 0.1 eV.", "A label such as W1 counts that element's sites, in the structure's order.", "The formation energy is relative to bcc W, hcp Ru and fcc Ir.", "Our list of phases has no other structure of this formula, so none was compared."], "structure": {"cell": {"a": 4.384, "b": 5.488, "c": 9.545}, "sites": [["W", "2a", 0, 0, 0], ["W", "2b", 0.5, 0, 0.3353], ["Ru", "2a", 0, 0, 0.5006], ["Ir", "2b", 0.5, 0, 0.8332], ["Ir", "4d", 0, 0.2497, 0.7501], ["Ir", "4e", 0.5, 0.2486, 0.5832]], "relaxed_in": "r²SCAN", "before_relaxation": {"source": "a calculated one from the Open Quantum Materials Database", "space_group": "Amm2", "cell": {"a": 4.417, "b": 5.523, "c": 9.617}, "sites": [["W", "2a", 0, 0, 0], ["W", "2b", 0.5, 0, 0.334], ["Ru", "2a", 0, 0, 0.4999], ["Ir", "2b", 0.5, 0, 0.8325], ["Ir", "4d", 0, 0.2495, 0.7497], ["Ir", "4e", 0.5, 0.2483, 0.5827]]}}, "values": {"formation_energy_eV_per_atom": -0.367, "energy_above_hull_meV_per_atom": 0, "cohesive_energy_eV_per_atom": 7.6, "band_gap_eV": 0.0, "states_at_fermi_level_per_eV_per_atom": 0.46, "unenhanced_sommerfeld_coefficient_mJ_per_K2_per_mol_of_atoms": 1.08, "density_g_per_cm3": 20.68, "volume_Å3_per_atom": 14.35, "magnetic_order": "none", "formation_energy_with_spin_orbit_eV_per_atom": -0.36, "band_gap_with_spin_orbit_eV": 0.0, "states_at_fermi_level_with_spin_orbit_per_eV_per_atom": 0.44, "dimensions_of_bonding": 3, "is_polar": true, "nearest_neighbours_Å": {"Ir–Ir": 2.7, "Ru–Ir": 2.7, "W–Ru": 2.7, "W–Ir": 2.71}, "neighbours": {"W1": "10 Ir (6 at 2.71 and 4 at 2.75 Å) and 2 Ru at 2.74 Å [anticuboctahedron]", "W2": "2 Ru at 2.70 Å and 10 Ir at 2.71 to 2.77 Å [anticuboctahedron]", "Ru": "8 Ir (4 at 2.70, 2 at 2.75 and 2 at 2.76 Å) and 4 W (2 at 2.70 and 2 at 2.74 Å) [anticuboctahedron]", "Ir1": "8 Ir (4 at 2.70, 2 at 2.75 and 2 at 2.76 Å) and 4 W (2 at 2.71 and 2 at 2.74 Å) [anticuboctahedron]", "Ir2": "6 Ir at 2.70 to 2.75 Å, 4 W (2 at 2.71 and 2 at 2.75 Å) and 2 Ru at 2.75 and 2.76 Å [anticuboctahedron]", "Ir3": "2 Ru at 2.70 Å, 4 W (2 at 2.71, 1 at 2.73 and 1 at 2.77 Å) and 6 Ir at 2.71 to 2.76 Å [anticuboctahedron]"}, "shortest_distances_of_other_pairs_Å": {"W–W": 3.85}, "lowest_mixture_of_other_formulas": [{"formula": "WIr3", "space_group": "P6_3/mmc", "share_of_atoms": 0.5, "formation_energy_eV_per_atom": -0.367, "structure_is_from": "the Materials Project"}, {"formula": "WRuIr2", "space_group": "Cmcm", "share_of_atoms": 0.5, "formation_energy_eV_per_atom": -0.359, "structure_is_by_analogy": true}], "energy_above_that_mixture_meV_per_atom": -4}, "notes_on_the_results": {"notes": ["The relaxed crystal is itself among the listed phases, one from OQMD.", "No lower state came from starting with parallel or opposed spins."]}, "run_times": {"relaxation_and_ground_state": ["The learned potential PET-MAD, first guess at the structure, which DFT may not use (8 atoms): 16 s on 4 vCPUs (AMD EPYC).", "r²SCAN single point, 8 runs (8 atoms): from 11 s (300 k-points, light settings) to 27 s (768 k-points) on 4 vCPUs (AMD EPYC), summing to 2.2 min.", "r²SCAN single point, 4 runs (16 atoms, spin-polarised, light settings): from 16 s (150 k-points) to 24 s (168 k-points) on 16 vCPUs (AMD EPYC), summing to 81 s.", "r²SCAN relaxation, 2 runs (8 atoms): 11 s (336 k-points, 5 steps) and 18 s (768 k-points, 4 steps) on 16 vCPUs (AMD EPYC).", "r²SCAN single point with band energies (8 atoms, 360 k-points, bands at 311 k-points): 18 s on 16 vCPUs (AMD EPYC).", "r²SCAN single point with density of states (8 atoms, 189 k-points, 1,512-point k-mesh for the density of states): 13 s on 16 vCPUs (AMD EPYC).", "r²SCAN+SOC single point with density of states (8 atoms, 189 k-points, 1,512-point k-mesh for the density of states): 32 s on 16 vCPUs (AMD EPYC).", "Together these used 56 vCPU-minutes."]}}